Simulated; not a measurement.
{"formula": "Sc2Zr3Si4", "space_group": "P2_1/c", "property": "plasma frequency and Fermi velocity", "method": {"name": "r²SCAN", "program": "The DFT code and BoltzTraP2 26.3.1", "known_error": "In our tests on 28 metals, its plasma frequencies missed the measured ones by 13% in the median and were mostly too high, most of all in the magnets Fe and FeSn, at 1.7 and 2.6 times the measured."}, "notes": ["BoltzTraP2 interpolated the bands from 1290 irreducible k-points. The sums over the Fermi surface are at 300 K, without spin–orbit coupling. The plasma frequency is Drude's, unscreened. All electrons are taken to have one mean free path λ, which isn't calculated. Correlations that make electrons heavier are left out."], "structure": {"cell": {"a": 7.159, "b": 7.183, "c": 6.958, "beta": 107.52}, "sites": [["Sc", "4e", 0.3043, 0.1764, 0.4209], ["Zr", "2a", 0, 0, 0], ["Zr", "4e", 0.2508, 0.6831, 0.2512], ["Si", "4e", 0.0137, 0.1228, 0.6262], ["Si", "4e", 0.4183, 0.5247, 0.6306]], "relaxed_in": "r²SCAN", "starting_structure": "a calculated one from the Alexandria database"}, "values": {"plasma_frequency_eV": 2.3, "rms_fermi_velocity_1e5_m_per_s": 2.57, "resistivity_times_mean_free_path_1e-16_ohm_m2": 25.3, "lowest_plasma_frequency_eV": 2.2, "highest_plasma_frequency_eV": 2.4, "resistivity_times_mean_free_path_along_best_axis_1e-16_ohm_m2": 23.5, "resistivity_times_mean_free_path_along_worst_axis_1e-16_ohm_m2": 28.8}, "ground_state": {"method": "r²SCAN", "program": "dft", "energy_above_hull_meV_per_atom": 36, "magnetic_order": "none"}, "notes_on_the_results": {"notes": ["The plasma frequency is 2.40 eV along b, 2.29 at 2° from [101] and 2.20 along [10−1], with a root mean square of 2.30. On their own k-mesh, these sums have 0.58 states per eV and atom at the Fermi level.", "The resistivity times λ is 23.5 × 10⁻¹⁶ Ω m² along b, 24.2 at 5° from [101] and 28.8 at 6° from [10−1], with a harmonic mean of 25.3."]}, "run_times": {"this_property": ["r²SCAN single point with band energies, 7 runs (18 atoms, 150 k-points): from 11 s (bands at 75 k-points) to 76 s (bands at 1,290 k-points) on 16 vCPUs (AMD EPYC), summing to 3.7 min.", "BoltzTraP2, band interpolation and Boltzmann transport, 4 runs (18 atoms, 9 bands): from 2 s (184 irreducible k-points) to 12 s (1,290 irreducible k-points) on 4 vCPUs (Intel Xeon), summing to 20 s.", "Together these used 61 vCPU-minutes."]}}